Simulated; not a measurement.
{"formula": "InOF", "space_group": "Fddd", "property": "quasiparticle band gap", "method": {"name": "G₀W₀ from r²SCAN, without phonons or spin–orbit coupling, but for the values that name the coupling", "program": "dft", "known_error": "In our tests on 25 oxides such as SnO₂, CaO and LaAlO₃, G₀W₀ from r²SCAN missed 12 measured band gaps by 0.4 eV on average, either way, and lay 0.3 above 13 edges of absorption."}, "notes": ["For the gap with spin–orbit coupling, each band edge is moved as the coupling moves it in r²SCAN.", "Excitons absorb light below this gap: by some tens of meV in a covalent semiconductor, by up to several tenths of an eV in an oxide, and by 1 to 4 eV where molecular ions or separate groups, such as NO₂⁻ or VO₄³⁻, hold them.", "The DFT code gives the quasiparticle levels, and our own scripts extrapolate them in plane waves and k-points and interpolate them onto a denser mesh of k-points."], "values": {"band_gap_eV": 3.73, "gap_type": "direct", "valence_top_at": "Γ", "conduction_bottom_at": "Γ", "least_direct_gap_eV": 3.73, "numerical_error_eV": 0.09, "quasiparticle_weight_at_valence_top": 0.77, "quasiparticle_weight_at_conduction_bottom": 0.85, "gap_between_the_same_states_in_r²SCAN_eV": 2.14, "gap_between_the_same_states_with_bare_exchange_eV": 11.0, "band_gap_with_spin_orbit_eV": 3.73, "least_direct_gap_with_spin_orbit_eV": 3.73}, "structure": {"origin_choice": 2, "cell": {"a": 7.06, "b": 8.392, "c": 10.224}, "sites": [["In", "16f", 0.125, 0.4246, 0.125], ["O", "16g", 0.125, 0.125, 0.4884], ["F", "16c", 0, 0, 0]], "relaxed_in": "r²SCAN", "starting_structure": "a measured one from the Crystallography Open Database"}, "ground_state": {"method": "r²SCAN", "program": "dft", "energy_above_hull_meV_per_atom": 0, "band_gap_eV": 2.14, "magnetic_order": "none"}, "notes_on_the_results": {"notes": ["On 45 k-points, with the screening and the empty bands cut off at 100 eV, G₀W₀'s gap is an unconverged 3.17 eV. Extrapolating the mesh, from 16 and 45 points, changes that by 0.00 eV. Extrapolating the basis, by runs with harder PAW files and cutoffs of up to 260 eV on a coarser mesh, and by a remainder that is fitted to higher cutoffs in small cells, changes it by +0.56 eV. The numerical error is about ±0.09 eV, mostly from the basis.", "Spin–orbit coupling changes r²SCAN's gap by under 0.02 eV."]}, "run_times": {"this_property": ["G₀W₀@r²SCAN quasiparticle energies with their ground state, 6 runs (12 atoms): from 8 s (4 k-points, 396 bands, 100 eV screening cutoff) to 49 s (4 k-points, 1,510 bands, 260 eV screening cutoff) on 4 vCPUs (AMD EPYC), summing to 2.1 min.", "r²SCAN single point with band energies (12 atoms, 75 k-points, bands at 13 k-points): 7 s on 4 vCPUs (AMD EPYC).", "r²SCAN+SOC single point with band energies (12 atoms, 75 k-points, with a search for the band edges over many further k-points): 11 s on 16 vCPUs (AMD EPYC).", "Together these used 12 vCPU-minutes."]}}